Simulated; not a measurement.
{"material": "amorphous Si₁O₁.₂₂N₀.₅₂ on 4H-SiC", "family": "amorphous insulators on GaN and silicon carbide", "design": {"channel": "4H-SiC", "host": "Si", "guest": "Si", "share": 0.4, "nitrogen": 0.3}, "what": "one periodic stack of amorphous Si₁O₁.₂₂N₀.₅₂ and 4H-SiC(0001), with two interfaces", "formula": "C120H24N24O58Si161", "method": "Quenched from the melt with the learned potential PET-MAD, and partly relaxed in r²SCAN with the channel's inner planes held. The barriers use this stack's line-up, HSE06 edges for the channel, and dielectric-dependent PBE0 edges for the vibrating glass. The channel is two mirrored halves, whose backs are capped with hydrogen and face each other across a gap.", "check_against_measurements": {"summary": "Barriers for holes were compared with 18 photoemission values from three groups, mostly of simple oxides on GaN. A change of insulator within one group's values was 0.63 eV off, against 1.03 eV for predicting no change, but among the metal oxides alone it was hardly better than predicting no change. Barriers for electrons failed the same check (1.6 eV off, no better than no change), and oxynitrides, the interface's own dipole and the other properties are unchecked.", "properties": {"barrier for holes": {"bar": "missed, with an error in a change of 0.63 eV, where 0.5 was allowed and predicting no change gives 1.03", "least_change_taken_as_resolved": "0.65 eV"}}, "failed": {"barrier for electrons": "an error in a change of 1.63 eV, against a bar of 0.50 and 1.60 for predicting no change"}}, "known_limit": "Against 12 measured cases on GaN and SiC, ten of this method's conduction edges were within about 0.8 eV, as often high as low. MgO's was about 3 eV too low, and that of an oxide of Al and Ti 1.5 eV too high. So a change in the barrier for electrons between insulators was no better than predicting none.", "caveats": ["By our own rule, a cell is partly crystallised if its cations' strongest Bragg peak is over half a perfect crystal's. Glassy ones have 0.15 to 0.4 of it, and some lie between.", "The hybrid's gaps of these glasses can miss those of real films by about 2 eV either way. Silica's is 9.9 eV against a measured 8.9 (Afanas'ev and Stesmans, 2000), and MgO's barriers on GaN are 2.3 eV for holes and 0.1 for electrons, against a measured 1.2 and 2.8 (Supardan and colleagues, 2019)."], "against_photoemission": "This very pair wasn't compared. In the check's SiO₂ on 4H-SiC, the insulator's conduction edge over the channel's valence edge is 0.13 eV above one group's measured value, and the barrier for holes is 0.88 eV above one group's measured value. Nitrogen moves the valence edge, and this design may miss by another amount.", "quench_ps": 13.8, "partly_crystallised": false, "strongest_bragg_peak_of_the_cations": 0.262, "barriers_ev": {"electrons": 2.738, "holes": 0.698}, "r2scan_gap_at_one_k_point_ev": 0.639, "largest_force_left_ev_angstrom": 0.11, "structure_from_learned_potential": {"lattice_angstrom": [[9.228, 5.328, 0.0], [-9.228, 5.328, 0.0], [0.0, 0.0, 45.1]], "sites_fractional": [["Si", 0.9965, 0.4979, 0.6068], ["Si", 0.1606, 0.8237, 0.6075], ["Si", 0.0001, 0.0011, 0.6069], ["Si", 0.1766, 0.3422, 0.6108], ["Si", 0.3266, 0.6647, 0.6074], ["Si", 0.3367, 0.1629, 0.6105], ["Si", 0.4985, 0.5054, 0.6079], ["Si", 0.6713, 0.8358, 0.6069], ["Si", 0.5003, 0.9988, 0.6003], ["Si", 0.6686, 0.3384, 0.6075], ["Si", 0.8327, 0.663, 0.6078], ["Si", 0.8369, 0.1667, 0.6061], ["C", 0.163, 0.6635, 0.5924], ["C", 0.3307, 0.9957, 0.5944], ["C", 0.1719, 0.1694, 0.5964], ["C", 0.3338, 0.5033, 0.5928], ["C", 0.5002, 0.8317, 0.5942], ["C", 0.4985, 0.3334, 0.5956], ["C", 0.6685, 0.6679, 0.594], ["C", 0.8347, 0.0008, 0.5916], ["C", 0.6673, 0.1686, 0.5943], ["C", 0.8325, 0.4992, 0.592], ["C", 0.9995, 0.8329, 0.5943], ["C", 0.0045, 0.3341, 0.5947], ["Si", 0.1654, 0.6654, 0.5513], ["Si", 0.3321, 0.9993, 0.5514], ["Si", 0.1682, 0.1682, 0.5529], ["Si", 0.3326, 0.5, 0.5517], ["Si", 0.4999, 0.8323, 0.5512], ["Si", 0.4992, 0.3337, 0.5526], ["Si", 0.6673, 0.6668, 0.5519], ["Si", 0.834, 1.0, 0.5509], ["Si", 0.6673, 0.1677, 0.5511], ["Si", 0.8332, 0.5002, 0.5512], ["Si", 0.9994, 0.8327, 0.552], ["Si", 0.002, 0.3338, 0.5522], ["C", 0.1667, 0.5, 0.538], ["C", 0.3333, 0.8333, 0.538], ["C", 0.1667, 1.0, 0.538], ["C", 0.3333, 0.3333, 0.538], ["C", 0.5, 0.6667, 0.538], ["C", 0.5, 0.1667, 0.538], ["C", 0.6667, 0.5, 0.538], ["C", 0.8333, 0.8333, 0.538], ["C", 0.6667, 1.0, 0.538], ["C", 0.8333, 0.3333, 0.538], ["C", 0.0, 0.6667, 0.538], ["C", 0.0, 0.1667, 0.538], ["Si", 0.1667, 0.5, 0.496], ["Si", 0.3333, 0.8333, 0.496], ["Si", 0.1667, 1.0, 0.496], ["Si", 0.3333, 0.3333, 0.496], ["Si", 0.5, 0.6667, 0.496], ["Si", 0.5, 0.1667, 0.496], ["Si", 0.6667, 0.5, 0.496], ["Si", 0.8333, 0.8333, 0.496], ["Si", 0.6667, 1.0, 0.496], ["Si", 0.8333, 0.3333, 0.496], ["Si", 0.0, 0.6667, 0.496], ["Si", 0.0, 0.1667, 0.496], ["C", 0.1667, 0.6667, 0.482], ["C", 0.3333, 0.0, 0.482], ["C", 0.1667, 0.1667, 0.482], ["C", 0.3333, 0.5, 0.482], ["C", 0.5, 0.8333, 0.482], ["C", 0.5, 0.3333, 0.482], ["C", 0.6667, 0.6667, 0.482], ["C", 0.8333, 0.0, 0.482], ["C", 0.6667, 0.1667, 0.482], ["C", 0.8333, 0.5, 0.482], ["C", 0.0, 0.8333, 0.482], ["C", 0.0, 0.3333, 0.482], ["Si", 0.1667, 0.6667, 0.4401], ["Si", 0.3333, 0.0, 0.4401], ["Si", 0.1667, 0.1667, 0.4401], ["Si", 0.3333, 0.5, 0.4401], ["Si", 0.5, 0.8333, 0.4401], ["Si", 0.5, 0.3333, 0.4401], ["Si", 0.6667, 0.6667, 0.4401], ["Si", 0.8333, 0.0, 0.4401], ["Si", 0.6667, 0.1667, 0.4401], ["Si", 0.8333, 0.5, 0.4401], ["Si", 0.0, 0.8333, 0.4401], ["Si", 0.0, 0.3333, 0.4401], ["C", 1.0, 0.5, 0.4263], ["C", 0.1667, 0.8333, 0.4263], ["C", 0.0, 0.0, 0.4263], ["C", 0.1667, 0.3333, 0.4263], ["C", 0.3333, 0.6667, 0.4263], ["C", 0.3333, 0.1667, 0.4263], ["C", 0.5, 0.5, 0.4263], ["C", 0.6667, 0.8333, 0.4263], ["C", 0.5, 1.0, 0.4263], ["C", 0.6667, 0.3333, 0.4263], ["C", 0.8333, 0.6667, 0.4263], ["C", 0.8333, 0.1667, 0.4263], ["Si", 1.0, 0.5, 0.3843], ["Si", 0.1667, 0.8333, 0.3843], ["Si", 0.0, 0.0, 0.3843], ["Si", 0.1667, 0.3333, 0.3843], ["Si", 0.3333, 0.6667, 0.3843], ["Si", 0.3333, 0.1667, 0.3843], ["Si", 0.5, 0.5, 0.3843], ["Si", 0.6667, 0.8333, 0.3843], ["Si", 0.5, 1.0, 0.3843], ["Si", 0.6667, 0.3333, 0.3843], ["Si", 0.8333, 0.6667, 0.3843], ["Si", 0.8333, 0.1667, 0.3843], ["C", 0.1667, 0.6667, 0.3703], ["C", 0.3333, 0.0, 0.3703], ["C", 0.1667, 0.1667, 0.3703], ["C", 0.3333, 0.5, 0.3703], ["C", 0.5, 0.8333, 0.3703], ["C", 0.5, 0.3333, 0.3703], ["C", 0.6667, 0.6667, 0.3703], ["C", 0.8333, 0.0, 0.3703], ["C", 0.6667, 0.1667, 0.3703], ["C", 0.8333, 0.5, 0.3703], ["C", 0.0, 0.8333, 0.3703], ["C", 0.0, 0.3333, 0.3703], ["H", 0.1667, 0.6667, 0.3466], ["H", 0.3333, 0.0, 0.3466], ["H", 0.1667, 0.1667, 0.3466], ["H", 0.3333, 0.5, 0.3466], ["H", 0.5, 0.8333, 0.3466], ["H", 0.5, 0.3333, 0.3466], ["H", 0.6667, 0.6667, 0.3466], ["H", 0.8333, 0.0, 0.3466], ["H", 0.6667, 0.1667, 0.3466], ["H", 0.8333, 0.5, 0.3466], ["H", 0.0, 0.8333, 0.3466], ["H", 0.0, 0.3333, 0.3466], ["Si", 0.0033, 0.5019, 0.0023], ["Si", 0.1628, 0.8303, 0.9982], ["Si", 0.0051, 0.0119, 0.9997], ["Si", 0.1716, 0.3416, 0.002], ["Si", 0.3429, 0.6718, 0.0005], ["Si", 0.3374, 0.1701, 0.9956], ["Si", 0.4987, 0.5018, 0.0003], ["Si", 0.6723, 0.8446, 0.0], ["Si", 0.5009, 0.0032, 0.9975], ["Si", 0.6714, 0.3394, 0.0017], ["Si", 0.8351, 0.6695, 0.0007], ["Si", 0.8323, 0.1721, 0.0008], ["C", 0.1724, 0.6703, 0.0137], ["C", 0.3313, 0.0003, 0.0107], ["C", 0.1749, 0.1739, 0.013], ["C", 0.3371, 0.5053, 0.0156], ["C", 0.5042, 0.8404, 0.0138], ["C", 0.5006, 0.3352, 0.0126], ["C", 0.6679, 0.6715, 0.0125], ["C", 0.8377, 0.0075, 0.0142], ["C", 0.6648, 0.1684, 0.0147], ["C", 0.8368, 0.5047, 0.0154], ["C", 0.0016, 0.8394, 0.013], ["C", 0.0012, 0.3349, 0.0145], ["Si", 0.1682, 0.6679, 0.0558], ["Si", 0.3328, 0.0002, 0.0545], ["Si", 0.169, 0.1677, 0.0554], ["Si", 0.3341, 0.501, 0.0566], ["Si", 0.5008, 0.8352, 0.0557], ["Si", 0.4991, 0.3328, 0.0553], ["Si", 0.6668, 0.6676, 0.0555], ["Si", 0.834, 0.0012, 0.056], ["Si", 0.6658, 0.1662, 0.056], ["Si", 0.8337, 0.5006, 0.0566], ["Si", 0.0006, 0.8347, 0.0554], ["Si", 0.9998, 0.3332, 0.0564], ["C", 0.1667, 0.5, 0.0697], ["C", 0.3333, 0.8333, 0.0697], ["C", 0.1667, 1.0, 0.0697], ["C", 0.3333, 0.3333, 0.0697], ["C", 0.5, 0.6667, 0.0697], ["C", 0.5, 0.1667, 0.0697], ["C", 0.6667, 0.5, 0.0697], ["C", 0.8333, 0.8333, 0.0697], ["C", 0.6667, 1.0, 0.0697], ["C", 0.8333, 0.3333, 0.0697], ["C", 0.0, 0.6667, 0.0697], ["C", 0.0, 0.1667, 0.0697], ["Si", 0.1667, 0.5, 0.1117], ["Si", 0.3333, 0.8333, 0.1117], ["Si", 0.1667, 1.0, 0.1117], ["Si", 0.3333, 0.3333, 0.1117], ["Si", 0.5, 0.6667, 0.1117], ["Si", 0.5, 0.1667, 0.1117], ["Si", 0.6667, 0.5, 0.1117], ["Si", 0.8333, 0.8333, 0.1117], ["Si", 0.6667, 1.0, 0.1117], ["Si", 0.8333, 0.3333, 0.1117], ["Si", 0.0, 0.6667, 0.1117], ["Si", 0.0, 0.1667, 0.1117], ["C", 0.1667, 0.6667, 0.1256], ["C", 0.3333, 0.0, 0.1256], ["C", 0.1667, 0.1667, 0.1256], ["C", 0.3333, 0.5, 0.1256], ["C", 0.5, 0.8333, 0.1256], ["C", 0.5, 0.3333, 0.1256], ["C", 0.6667, 0.6667, 0.1256], ["C", 0.8333, 0.0, 0.1256], ["C", 0.6667, 0.1667, 0.1256], ["C", 0.8333, 0.5, 0.1256], ["C", 0.0, 0.8333, 0.1256], ["C", 0.0, 0.3333, 0.1256], ["Si", 0.1667, 0.6667, 0.1675], ["Si", 0.3333, 0.0, 0.1675], ["Si", 0.1667, 0.1667, 0.1675], ["Si", 0.3333, 0.5, 0.1675], ["Si", 0.5, 0.8333, 0.1675], ["Si", 0.5, 0.3333, 0.1675], ["Si", 0.6667, 0.6667, 0.1675], ["Si", 0.8333, 0.0, 0.1675], ["Si", 0.6667, 0.1667, 0.1675], ["Si", 0.8333, 0.5, 0.1675], ["Si", 0.0, 0.8333, 0.1675], ["Si", 0.0, 0.3333, 0.1675], ["C", 1.0, 0.5, 0.1813], ["C", 0.1667, 0.8333, 0.1813], ["C", 0.0, 0.0, 0.1813], ["C", 0.1667, 0.3333, 0.1813], ["C", 0.3333, 0.6667, 0.1813], ["C", 0.3333, 0.1667, 0.1813], ["C", 0.5, 0.5, 0.1813], ["C", 0.6667, 0.8333, 0.1813], ["C", 0.5, 1.0, 0.1813], ["C", 0.6667, 0.3333, 0.1813], ["C", 0.8333, 0.6667, 0.1813], ["C", 0.8333, 0.1667, 0.1813], ["Si", 1.0, 0.5, 0.2233], ["Si", 0.1667, 0.8333, 0.2233], ["Si", 0.0, 0.0, 0.2233], ["Si", 0.1667, 0.3333, 0.2233], ["Si", 0.3333, 0.6667, 0.2233], ["Si", 0.3333, 0.1667, 0.2233], ["Si", 0.5, 0.5, 0.2233], ["Si", 0.6667, 0.8333, 0.2233], ["Si", 0.5, 1.0, 0.2233], ["Si", 0.6667, 0.3333, 0.2233], ["Si", 0.8333, 0.6667, 0.2233], ["Si", 0.8333, 0.1667, 0.2233], ["C", 0.1667, 0.6667, 0.2373], ["C", 0.3333, 0.0, 0.2373], ["C", 0.1667, 0.1667, 0.2373], ["C", 0.3333, 0.5, 0.2373], ["C", 0.5, 0.8333, 0.2373], ["C", 0.5, 0.3333, 0.2373], ["C", 0.6667, 0.6667, 0.2373], ["C", 0.8333, 0.0, 0.2373], ["C", 0.6667, 0.1667, 0.2373], ["C", 0.8333, 0.5, 0.2373], ["C", 0.0, 0.8333, 0.2373], ["C", 0.0, 0.3333, 0.2373], ["H", 0.1667, 0.6667, 0.261], ["H", 0.3333, 0.0, 0.261], ["H", 0.1667, 0.1667, 0.261], ["H", 0.3333, 0.5, 0.261], ["H", 0.5, 0.8333, 0.261], ["H", 0.5, 0.3333, 0.261], ["H", 0.6667, 0.6667, 0.261], ["H", 0.8333, 0.0, 0.261], ["H", 0.6667, 0.1667, 0.261], ["H", 0.8333, 0.5, 0.261], ["H", 0.0, 0.8333, 0.261], ["H", 0.0, 0.3333, 0.261], ["Si", 0.7176, 0.4744, 0.722], ["N", 0.5172, 0.8436, 0.7876], ["O", 0.7139, 0.5482, 0.8911], ["O", 0.3674, 0.9127, 0.6741], ["Si", 0.7539, 0.983, 0.7196], ["O", 0.2104, 0.6926, 0.8292], ["O", 0.093, 0.2475, 0.8133], ["O", 0.8175, 0.1857, 0.9645], ["O", 0.582, 0.6844, 0.9238], ["O", 0.4533, 0.2939, 0.9045], ["O", 0.6352, 0.0343, 0.7164], ["Si", 0.3617, 0.0632, 0.6774], ["N", 0.9947, 0.8126, 0.8856], ["N", 0.2987, 0.5087, 0.917], ["Si", 0.4973, 0.0073, 0.9208], ["N", 0.4301, 0.0294, 0.7471], ["Si", 0.1368, 0.0519, 0.7243], ["O", 0.2113, 0.376, 0.6464], ["Si", 0.2411, 0.7462, 0.6659], ["N", 0.5749, 0.9106, 0.9082], ["O", 0.1503, 0.7961, 0.643], ["O", 0.4249, 0.7105, 0.8676], ["O", 0.635, 0.1797, 0.9164], ["Si", 0.4068, 0.6604, 0.7758], ["O", 0.0506, 0.9632, 0.8126], ["Si", 0.3274, 0.1472, 0.9219], ["O", 0.6888, 0.3543, 0.6435], ["O", 0.8465, 0.0238, 0.6893], ["N", 0.667, 0.1411, 0.7887], ["O", 0.6822, 0.3369, 0.9653], ["Si", 0.3541, 0.5335, 0.6617], ["O", 0.5882, 0.5013, 0.7108], ["Si", 0.9243, 0.798, 0.8034], ["O", 0.12, 0.1879, 0.7146], ["Si", 0.5795, 0.8567, 0.8718], ["Si", 0.0064, 0.5152, 0.7116], ["O", 0.0157, 0.0442, 0.9646], ["O", 0.0088, 0.3634, 0.7096], ["N", 0.7926, 0.4533, 0.7957], ["Si", 0.8311, 0.7835, 0.7418], ["N", 0.0109, 0.2373, 0.9182], ["N", 0.3125, 0.6598, 0.6451], ["N", 0.9739, 0.0551, 0.8584], ["Si", 0.4352, 0.5926, 0.9431], ["O", 0.3097, 0.5244, 0.7979], ["O", 0.1392, 0.6505, 0.6935], ["Si", 0.1472, 0.3742, 0.9321], ["N", 0.8594, 0.9366, 0.9172], ["O", 0.2205, 0.095, 0.7568], ["N", 0.6679, 0.312, 0.7412], ["Si", 0.5319, 0.6198, 0.7184], ["O", 0.8485, 0.6566, 0.9646], ["Si", 0.8362, 0.0063, 0.655], ["O", 0.3731, 0.6747, 0.9644], ["N", 0.0362, 0.7273, 0.7955], ["Si", 0.891, 0.6222, 0.888], ["O", 0.4787, 0.4964, 0.9643], ["Si", 0.1865, 0.8232, 0.818], ["Si", 0.5503, 0.4239, 0.8803], ["Si", 0.0282, 0.2513, 0.7312], ["O", 0.2191, 0.9176, 0.8484], ["O", 0.9469, 0.5845, 0.9182], ["O", 0.9727, 0.4935, 0.6428], ["O", 0.0411, 0.4624, 0.7991], ["Si", 0.1098, 0.122, 0.8314], ["O", 0.8774, 0.1058, 0.7415], ["Si", 0.7807, 0.5094, 0.8311], ["O", 0.9995, 0.5445, 0.747], ["O", 0.4875, 0.5269, 0.6431], ["N", 0.6355, 0.991, 0.8454], ["N", 0.2868, 0.1986, 0.8383], ["Si", 0.6789, 0.1951, 0.9513], ["O", 0.1603, 0.101, 0.9148], ["Si", 0.3571, 0.0971, 0.772], ["O", 0.9778, 0.0008, 0.6428], ["Si", 0.6834, 0.8605, 0.9286], ["O", 0.8084, 0.6773, 0.8271], ["O", 0.6836, 0.8716, 0.9644], ["O", 0.0024, 0.5105, 0.966], ["Si", 0.6506, 0.9998, 0.8059], ["O", 0.833, 0.148, 0.6419], ["Si", 0.4468, 0.2783, 0.8251], ["O", 0.1223, 0.3419, 0.7593], ["Si", 0.8977, 0.903, 0.8822], ["O", 0.3501, 0.1363, 0.646], ["O", 0.3437, 0.1712, 0.9585], ["Si", 0.8013, 0.9871, 0.8437], ["N", 0.7285, 0.8326, 0.866], ["O", 0.3028, 0.7174, 0.7583], ["O", 0.1832, 0.3697, 0.9664], ["Si", 0.5732, 0.1421, 0.7244], ["N", 0.5226, 0.0297, 0.9597], ["Si", 0.8322, 0.495, 0.6582], ["O", 0.1763, 0.7133, 0.8852], ["O", 0.8337, 0.8122, 0.7768], ["Si", 0.9714, 0.5493, 0.7824], ["Si", 0.6648, 0.2881, 0.7803], ["O", 0.8056, 0.9964, 0.8078], ["O", 0.6905, 0.8616, 0.6427], ["Si", 0.1128, 0.5947, 0.8575], ["Si", 0.1862, 0.8715, 0.8837], ["O", 0.83, 0.6371, 0.6438], ["O", 0.8082, 0.6216, 0.7416], ["N", 0.6957, 0.7997, 0.7242], ["N", 0.8442, 0.4896, 0.6954], ["N", 0.3335, 0.9939, 0.9075], ["Si", 0.142, 0.3901, 0.7935], ["N", 0.6006, 0.388, 0.8449], ["O", 0.3124, 0.9403, 0.7937], ["N", 0.3997, 0.5886, 0.6957], ["O", 0.5122, 0.1744, 0.6938], ["N", 0.482, 0.2497, 0.79], ["Si", 0.3352, 0.5448, 0.8792], ["Si", 0.01, 0.088, 0.93], ["O", 0.4788, 0.5974, 0.7535], ["O", 0.2271, 0.0306, 0.6982], ["O", 0.1731, 0.4831, 0.8643], ["O", 0.4405, 0.4818, 0.871], ["Si", 0.4056, 0.8864, 0.7684], ["Si", 0.9831, 0.6408, 0.9515], ["O", 0.9881, 0.9, 0.728], ["O", 0.1299, 0.7928, 0.9618], ["N", 0.9252, 0.5428, 0.8569]]}, "structure_after_r2scan": {"lattice_angstrom": [[9.228, 5.328, 0.0], [-9.228, 5.328, 0.0], [0.0, 0.0, 45.1]], "sites_fractional": [["Si", 0.9951, 0.4954, 0.607], ["Si", 0.1593, 0.8209, 0.6079], ["Si", 0.9989, 0.9987, 0.6072], ["Si", 0.1752, 0.339, 0.6108], ["Si", 0.3249, 0.6615, 0.6077], ["Si", 0.3353, 0.16, 0.6108], ["Si", 0.4972, 0.5029, 0.608], ["Si", 0.6697, 0.8333, 0.6069], ["Si", 0.499, 0.9968, 0.6007], ["Si", 0.667, 0.3359, 0.6077], ["Si", 0.8311, 0.6605, 0.6082], ["Si", 0.8357, 0.1643, 0.6065], ["C", 0.1619, 0.6612, 0.5925], ["C", 0.3294, 0.9934, 0.5943], ["C", 0.1705, 0.1665, 0.5965], ["C", 0.3327, 0.5007, 0.5928], ["C", 0.4986, 0.8296, 0.5942], ["C", 0.4971, 0.331, 0.5957], ["C", 0.6673, 0.6656, 0.5941], ["C", 0.8336, 0.9988, 0.5917], ["C", 0.6664, 0.1665, 0.5943], ["C", 0.8314, 0.4973, 0.5921], ["C", 0.9983, 0.8307, 0.5946], ["C", 0.003, 0.3319, 0.5949], ["Si", 0.1651, 0.6649, 0.5515], ["Si", 0.3319, 0.9988, 0.5515], ["Si", 0.1681, 0.1678, 0.5531], ["Si", 0.3324, 0.4997, 0.5519], ["Si", 0.4996, 0.8321, 0.5512], ["Si", 0.4989, 0.3333, 0.5528], ["Si", 0.6673, 0.6665, 0.5521], ["Si", 0.834, 0.9998, 0.5511], ["Si", 0.6671, 0.1673, 0.5512], ["Si", 0.833, 0.5001, 0.5514], ["Si", 0.9992, 0.8322, 0.5523], ["Si", 0.0018, 0.3334, 0.5525], ["C", 0.1667, 0.5, 0.538], ["C", 0.3333, 0.8333, 0.538], ["C", 0.1667, 1.0, 0.538], ["C", 0.3333, 0.3333, 0.538], ["C", 0.5, 0.6667, 0.538], ["C", 0.5, 0.1667, 0.538], ["C", 0.6667, 0.5, 0.538], ["C", 0.8333, 0.8333, 0.538], ["C", 0.6667, 1.0, 0.538], ["C", 0.8333, 0.3333, 0.538], ["C", 0.0, 0.6667, 0.538], ["C", 0.0, 0.1667, 0.538], ["Si", 0.1667, 0.5, 0.496], ["Si", 0.3333, 0.8333, 0.496], ["Si", 0.1667, 1.0, 0.496], ["Si", 0.3333, 0.3333, 0.496], ["Si", 0.5, 0.6667, 0.496], ["Si", 0.5, 0.1667, 0.496], ["Si", 0.6667, 0.5, 0.496], ["Si", 0.8333, 0.8333, 0.496], ["Si", 0.6667, 1.0, 0.496], ["Si", 0.8333, 0.3333, 0.496], ["Si", 0.0, 0.6667, 0.496], ["Si", 0.0, 0.1667, 0.496], ["C", 0.1667, 0.6667, 0.482], ["C", 0.3333, 0.0, 0.482], ["C", 0.1667, 0.1667, 0.482], ["C", 0.3333, 0.5, 0.482], ["C", 0.5, 0.8333, 0.482], ["C", 0.5, 0.3333, 0.482], ["C", 0.6667, 0.6667, 0.482], ["C", 0.8333, 0.0, 0.482], ["C", 0.6667, 0.1667, 0.482], ["C", 0.8333, 0.5, 0.482], ["C", 0.0, 0.8333, 0.482], ["C", 0.0, 0.3333, 0.482], ["Si", 0.1667, 0.6667, 0.4401], ["Si", 0.3333, 0.0, 0.4401], ["Si", 0.1667, 0.1667, 0.4401], ["Si", 0.3333, 0.5, 0.4401], ["Si", 0.5, 0.8333, 0.4401], ["Si", 0.5, 0.3333, 0.4401], ["Si", 0.6667, 0.6667, 0.4401], ["Si", 0.8333, 0.0, 0.4401], ["Si", 0.6667, 0.1667, 0.4401], ["Si", 0.8333, 0.5, 0.4401], ["Si", 0.0, 0.8333, 0.4401], ["Si", 0.0, 0.3333, 0.4401], ["C", 1.0, 0.5, 0.4263], ["C", 0.1667, 0.8333, 0.4263], ["C", 0.0, 0.0, 0.4263], ["C", 0.1667, 0.3333, 0.4263], ["C", 0.3333, 0.6667, 0.4263], ["C", 0.3333, 0.1667, 0.4263], ["C", 0.5, 0.5, 0.4263], ["C", 0.6667, 0.8333, 0.4263], ["C", 0.5, 1.0, 0.4263], ["C", 0.6667, 0.3333, 0.4263], ["C", 0.8333, 0.6667, 0.4263], ["C", 0.8333, 0.1667, 0.4263], ["Si", 1.0, 0.5, 0.3843], ["Si", 0.1667, 0.8333, 0.3843], ["Si", 0.0, 0.0, 0.3843], ["Si", 0.1667, 0.3333, 0.3843], ["Si", 0.3333, 0.6667, 0.3843], ["Si", 0.3333, 0.1667, 0.3843], ["Si", 0.5, 0.5, 0.3843], ["Si", 0.6667, 0.8333, 0.3843], ["Si", 0.5, 1.0, 0.3843], ["Si", 0.6667, 0.3333, 0.3843], ["Si", 0.8333, 0.6667, 0.3843], ["Si", 0.8333, 0.1667, 0.3843], ["C", 0.1667, 0.6667, 0.3703], ["C", 0.3333, 0.0, 0.3703], ["C", 0.1667, 0.1667, 0.3703], ["C", 0.3333, 0.5, 0.3703], ["C", 0.5, 0.8333, 0.3703], ["C", 0.5, 0.3333, 0.3703], ["C", 0.6667, 0.6667, 0.3703], ["C", 0.8333, 0.0, 0.3703], ["C", 0.6667, 0.1667, 0.3703], ["C", 0.8333, 0.5, 0.3703], ["C", 0.0, 0.8333, 0.3703], ["C", 0.0, 0.3333, 0.3703], ["H", 0.1667, 0.6667, 0.3466], ["H", 0.3333, 0.0, 0.3466], ["H", 0.1667, 0.1667, 0.3466], ["H", 0.3333, 0.5, 0.3466], ["H", 0.5, 0.8333, 0.3466], ["H", 0.5, 0.3333, 0.3466], ["H", 0.6667, 0.6667, 0.3466], ["H", 0.8333, 0.0, 0.3466], ["H", 0.6667, 0.1667, 0.3466], ["H", 0.8333, 0.5, 0.3466], ["H", 0.0, 0.8333, 0.3466], ["H", 0.0, 0.3333, 0.3466], ["Si", 0.0012, 0.4997, 0.0025], ["Si", 0.1606, 0.8277, 0.9983], ["Si", 0.0026, 0.0089, 0.9999], ["Si", 0.1689, 0.3386, 0.002], ["Si", 0.3405, 0.6688, 0.0006], ["Si", 0.3347, 0.167, 0.9957], ["Si", 0.4963, 0.4989, 0.0004], ["Si", 0.67, 0.8414, 0.0], ["Si", 0.499, 0.0005, 0.9977], ["Si", 0.6691, 0.337, 0.0015], ["Si", 0.8332, 0.6673, 0.0008], ["Si", 0.8303, 0.1699, 0.0008], ["C", 0.1708, 0.6681, 0.0138], ["C", 0.3294, 0.9979, 0.0108], ["C", 0.1726, 0.1714, 0.0131], ["C", 0.3346, 0.5023, 0.0156], ["C", 0.5022, 0.8377, 0.0138], ["C", 0.4988, 0.3328, 0.0127], ["C", 0.6659, 0.6689, 0.0126], ["C", 0.8354, 0.005, 0.0142], ["C", 0.6631, 0.1666, 0.0148], ["C", 0.8344, 0.5021, 0.0155], ["C", 0.9998, 0.8375, 0.0132], ["C", 0.9993, 0.3328, 0.0147], ["Si", 0.1682, 0.6675, 0.0557], ["Si", 0.3323, 0.9995, 0.0544], ["Si", 0.1687, 0.1675, 0.0553], ["Si", 0.3337, 0.5006, 0.0565], ["Si", 0.5004, 0.8347, 0.0556], ["Si", 0.4988, 0.3324, 0.0552], ["Si", 0.6665, 0.6671, 0.0554], ["Si", 0.8336, 0.001, 0.0558], ["Si", 0.6655, 0.1659, 0.056], ["Si", 0.8333, 0.5002, 0.0565], ["Si", 0.0003, 0.8345, 0.0554], ["Si", 0.9995, 0.3329, 0.0563], ["C", 0.1667, 0.5, 0.0697], ["C", 0.3333, 0.8333, 0.0697], ["C", 0.1667, 1.0, 0.0697], ["C", 0.3333, 0.3333, 0.0697], ["C", 0.5, 0.6667, 0.0697], ["C", 0.5, 0.1667, 0.0697], ["C", 0.6667, 0.5, 0.0697], ["C", 0.8333, 0.8333, 0.0697], ["C", 0.6667, 1.0, 0.0697], ["C", 0.8333, 0.3333, 0.0697], ["C", 0.0, 0.6667, 0.0697], ["C", 0.0, 0.1667, 0.0697], ["Si", 0.1667, 0.5, 0.1117], ["Si", 0.3333, 0.8333, 0.1117], ["Si", 0.1667, 1.0, 0.1117], ["Si", 0.3333, 0.3333, 0.1117], ["Si", 0.5, 0.6667, 0.1117], ["Si", 0.5, 0.1667, 0.1117], ["Si", 0.6667, 0.5, 0.1117], ["Si", 0.8333, 0.8333, 0.1117], ["Si", 0.6667, 1.0, 0.1117], ["Si", 0.8333, 0.3333, 0.1117], ["Si", 0.0, 0.6667, 0.1117], ["Si", 0.0, 0.1667, 0.1117], ["C", 0.1667, 0.6667, 0.1256], ["C", 0.3333, 0.0, 0.1256], ["C", 0.1667, 0.1667, 0.1256], ["C", 0.3333, 0.5, 0.1256], ["C", 0.5, 0.8333, 0.1256], ["C", 0.5, 0.3333, 0.1256], ["C", 0.6667, 0.6667, 0.1256], ["C", 0.8333, 0.0, 0.1256], ["C", 0.6667, 0.1667, 0.1256], ["C", 0.8333, 0.5, 0.1256], ["C", 0.0, 0.8333, 0.1256], ["C", 0.0, 0.3333, 0.1256], ["Si", 0.1667, 0.6667, 0.1675], ["Si", 0.3333, 0.0, 0.1675], ["Si", 0.1667, 0.1667, 0.1675], ["Si", 0.3333, 0.5, 0.1675], ["Si", 0.5, 0.8333, 0.1675], ["Si", 0.5, 0.3333, 0.1675], ["Si", 0.6667, 0.6667, 0.1675], ["Si", 0.8333, 0.0, 0.1675], ["Si", 0.6667, 0.1667, 0.1675], ["Si", 0.8333, 0.5, 0.1675], ["Si", 0.0, 0.8333, 0.1675], ["Si", 0.0, 0.3333, 0.1675], ["C", 1.0, 0.5, 0.1813], ["C", 0.1667, 0.8333, 0.1813], ["C", 0.0, 0.0, 0.1813], ["C", 0.1667, 0.3333, 0.1813], ["C", 0.3333, 0.6667, 0.1813], ["C", 0.3333, 0.1667, 0.1813], ["C", 0.5, 0.5, 0.1813], ["C", 0.6667, 0.8333, 0.1813], ["C", 0.5, 1.0, 0.1813], ["C", 0.6667, 0.3333, 0.1813], ["C", 0.8333, 0.6667, 0.1813], ["C", 0.8333, 0.1667, 0.1813], ["Si", 1.0, 0.5, 0.2233], ["Si", 0.1667, 0.8333, 0.2233], ["Si", 0.0, 0.0, 0.2233], ["Si", 0.1667, 0.3333, 0.2233], ["Si", 0.3333, 0.6667, 0.2233], ["Si", 0.3333, 0.1667, 0.2233], ["Si", 0.5, 0.5, 0.2233], ["Si", 0.6667, 0.8333, 0.2233], ["Si", 0.5, 1.0, 0.2233], ["Si", 0.6667, 0.3333, 0.2233], ["Si", 0.8333, 0.6667, 0.2233], ["Si", 0.8333, 0.1667, 0.2233], ["C", 0.1667, 0.6667, 0.2373], ["C", 0.3333, 0.0, 0.2373], ["C", 0.1667, 0.1667, 0.2373], ["C", 0.3333, 0.5, 0.2373], ["C", 0.5, 0.8333, 0.2373], ["C", 0.5, 0.3333, 0.2373], ["C", 0.6667, 0.6667, 0.2373], ["C", 0.8333, 0.0, 0.2373], ["C", 0.6667, 0.1667, 0.2373], ["C", 0.8333, 0.5, 0.2373], ["C", 0.0, 0.8333, 0.2373], ["C", 0.0, 0.3333, 0.2373], ["H", 0.1667, 0.6667, 0.261], ["H", 0.3333, 0.0, 0.261], ["H", 0.1667, 0.1667, 0.261], ["H", 0.3333, 0.5, 0.261], ["H", 0.5, 0.8333, 0.261], ["H", 0.5, 0.3333, 0.261], ["H", 0.6667, 0.6667, 0.261], ["H", 0.8333, 0.0, 0.261], ["H", 0.6667, 0.1667, 0.261], ["H", 0.8333, 0.5, 0.261], ["H", 0.0, 0.8333, 0.261], ["H", 0.0, 0.3333, 0.261], ["Si", 0.7112, 0.4614, 0.7223], ["N", 0.509, 0.829, 0.788], ["O", 0.7069, 0.5374, 0.8912], ["O", 0.3648, 0.9047, 0.6739], ["Si", 0.7482, 0.9704, 0.72], ["O", 0.2033, 0.68, 0.8294], ["O", 0.088, 0.2353, 0.8132], ["O", 0.8146, 0.1834, 0.9647], ["O", 0.5776, 0.6771, 0.9241], ["O", 0.4473, 0.2848, 0.9046], ["O", 0.6297, 0.0216, 0.7164], ["Si", 0.3583, 0.0548, 0.6774], ["N", 0.989, 0.8017, 0.8859], ["N", 0.2935, 0.5016, 0.9172], ["Si", 0.4945, 0.0006, 0.921], ["N", 0.423, 0.0146, 0.7469], ["Si", 0.1306, 0.0386, 0.7241], ["O", 0.2101, 0.3698, 0.6464], ["Si", 0.2373, 0.7381, 0.6661], ["N", 0.5711, 0.903, 0.9085], ["O", 0.1476, 0.7901, 0.6433], ["O", 0.4186, 0.7014, 0.8682], ["O", 0.6324, 0.1733, 0.9163], ["Si", 0.401, 0.6471, 0.7757], ["O", 0.0451, 0.9491, 0.8128], ["Si", 0.3219, 0.1379, 0.922], ["O", 0.6861, 0.3498, 0.6436], ["O", 0.8406, 0.0126, 0.6896], ["N", 0.6592, 0.1262, 0.7885], ["O", 0.6784, 0.3326, 0.9652], ["Si", 0.3512, 0.5263, 0.6619], ["O", 0.582, 0.4881, 0.7107], ["Si", 0.9178, 0.7849, 0.8033], ["O", 0.1141, 0.1751, 0.7145], ["Si", 0.5738, 0.8468, 0.8721], ["Si", 0.0014, 0.5043, 0.7118], ["O", 0.0126, 0.0389, 0.9648], ["O", 0.0042, 0.3524, 0.7095], ["N", 0.7851, 0.4389, 0.796], ["Si", 0.8257, 0.7708, 0.7417], ["N", 0.0056, 0.2276, 0.9185], ["N", 0.3088, 0.6525, 0.6453], ["N", 0.9677, 0.0422, 0.8582], ["Si", 0.4301, 0.5863, 0.9432], ["O", 0.3034, 0.5117, 0.798], ["O", 0.1347, 0.641, 0.6935], ["Si", 0.1416, 0.3657, 0.9321], ["N", 0.8557, 0.9267, 0.9176], ["O", 0.2135, 0.0799, 0.7565], ["N", 0.662, 0.2991, 0.7412], ["Si", 0.5268, 0.6073, 0.7187], ["O", 0.8465, 0.6538, 0.9649], ["Si", 0.8333, 0.0013, 0.6553], ["O", 0.3702, 0.6702, 0.9646], ["N", 0.0281, 0.7124, 0.7958], ["Si", 0.8841, 0.6116, 0.8881], ["O", 0.4736, 0.4906, 0.9645], ["Si", 0.1784, 0.81, 0.8181], ["Si", 0.5435, 0.4135, 0.8801], ["Si", 0.0233, 0.2394, 0.7312], ["O", 0.2134, 0.9051, 0.8486], ["O", 0.9399, 0.576, 0.9186], ["O", 0.9697, 0.4893, 0.6429], ["O", 0.0337, 0.4478, 0.7991], ["Si", 0.1036, 0.1091, 0.8313], ["O", 0.8726, 0.0941, 0.7417], ["Si", 0.7738, 0.4973, 0.8312], ["O", 0.9925, 0.5316, 0.7471], ["O", 0.4864, 0.5239, 0.6432], ["N", 0.6295, 0.979, 0.8453], ["N", 0.2806, 0.1846, 0.8384], ["Si", 0.6759, 0.1915, 0.9511], ["O", 0.1547, 0.0898, 0.915], ["Si", 0.3504, 0.0827, 0.7718], ["O", 0.9754, 0.9976, 0.6429], ["Si", 0.6799, 0.8529, 0.9288], ["O", 0.7999, 0.6646, 0.8268], ["O", 0.6805, 0.8666, 0.9645], ["O", 0.9992, 0.5077, 0.9663], ["Si", 0.6433, 0.986, 0.806], ["O", 0.8311, 0.1437, 0.6423], ["Si", 0.44, 0.2651, 0.8249], ["O", 0.1175, 0.3299, 0.7591], ["Si", 0.8924, 0.8925, 0.8825], ["O", 0.3476, 0.1299, 0.6461], ["O", 0.3389, 0.1653, 0.9587], ["Si", 0.795, 0.975, 0.8438], ["N", 0.7225, 0.8226, 0.8668], ["O", 0.2973, 0.7032, 0.7578], ["O", 0.1789, 0.365, 0.9664], ["Si", 0.5674, 0.1289, 0.7246], ["N", 0.5206, 0.0269, 0.9599], ["Si", 0.8291, 0.4901, 0.6584], ["O", 0.1696, 0.7018, 0.8856], ["O", 0.8294, 0.8015, 0.7765], ["Si", 0.9637, 0.535, 0.7826], ["Si", 0.6579, 0.2738, 0.7804], ["O", 0.7986, 0.9831, 0.808], ["O", 0.688, 0.8576, 0.6427], ["Si", 0.1056, 0.5835, 0.8577], ["Si", 0.1801, 0.8604, 0.8838], ["O", 0.8264, 0.6324, 0.6441], ["O", 0.801, 0.6082, 0.742], ["N", 0.6902, 0.7872, 0.7244], ["N", 0.84, 0.4805, 0.6955], ["N", 0.3289, 0.9847, 0.9078], ["Si", 0.1361, 0.3774, 0.7934], ["N", 0.5931, 0.3767, 0.845], ["O", 0.3045, 0.9257, 0.7934], ["N", 0.394, 0.5766, 0.696], ["O", 0.5087, 0.1639, 0.6938], ["N", 0.4752, 0.2352, 0.7899], ["Si", 0.3289, 0.5355, 0.8793], ["Si", 0.0057, 0.0789, 0.93], ["O", 0.4735, 0.5829, 0.7537], ["O", 0.222, 0.0191, 0.6979], ["O", 0.1664, 0.4722, 0.8646], ["O", 0.434, 0.4722, 0.8712], ["Si", 0.3985, 0.8718, 0.7683], ["Si", 0.9799, 0.6372, 0.9514], ["O", 0.9823, 0.8858, 0.7274], ["O", 0.1267, 0.7889, 0.9621], ["N", 0.918, 0.5313, 0.8572]]}, "definitions": "The barrier for holes is the channel's valence edge less the insulator's, and that for electrons is the insulator's conduction edge less the channel's. By our own rule, the glass's valence edge passes over one filled level for every 20 anions, which in oxides usually puts it 0.2 to 0.7 eV under the highest, and with nitrogen can put it further. Its conduction edge passes over up to as many empty levels that are spread over fewer than ten atoms.", "run_times": ["r²SCAN and HSE06 on the channel's crystal (8 atoms): 8 s on 16 vCPUs (Intel Xeon).", "melt, quench and vibrations of the glass with PET-MAD, 6 runs (118 atoms): 2,823 to 2,901 s each on 4 vCPUs (AMD EPYC).", "r²SCAN relaxation of the glass in the DFT code, 6 runs (118 atoms): 81 to 374 s each on 16 vCPUs (AMD EPYC, Intel Xeon).", "levels of the glass in the DFT code, once with HSE06 and twice with dielectric-dependent PBE0, 6 runs (118 atoms): 159 to 203 s each on 16 vCPUs (AMD EPYC).", "melt and quench of the insulator on the channel with PET-MAD, 10 runs (291 atoms): 828 to 2,012 s each on 16 vCPUs (AMD EPYC, Intel Xeon).", "r²SCAN relaxation of the stack in the DFT code, 10 runs (387 atoms): 128 to 334 s each on 16 vCPUs (AMD EPYC, Intel Xeon)."]}